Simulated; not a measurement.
{"formula": "MnNb2O6", "space_group": "Pbcn", "property": "the electronic and static permittivities, Born charges and optical vibrations at Γ", "method": {"name": "the dielectric response, starting from the crystal as relaxed in B3LYP", "program": "our DFT code", "run_in": "B3LYP", "as_run": ["Our DFT code calculated the response to a field and the vibrations at Γ by perturbation theory in B3LYP, for the relaxed crystal, in its magnetic order. The force constants come from a coarser k-mesh than usual, on which soft polar vibrations come out too soft."], "by_quantity": ["birefringence: B3LYP, of the electrons alone, at long wavelengths; in size", "refractive index: B3LYP, of the electrons alone, at long wavelengths"], "in_general": "Perturbation theory gives the electronic permittivity and, except in most magnets, the Born charges. Where it can't take the ground state's functional, another stands in. Harmonic vibrations give the ions' part. Against measurements, r²SCAN's electronic permittivity was typically 5% off (HSE06's 2%), at worst 31% high or 66% low, and the top frequency 3%. Across 120 crystals, r²SCAN's static permittivity was typically 4% off below 20, and 21% above. Our DFT code gives the electrons' response and force constants. A repeat uses VASP. Our own scripts take slopes where runs give only forces or Berry phases, impose symmetry and sum rules, find the modes, and apply Gonze and Lee's formulas."}, "notes": ["Our DFT code calculated the response to a field and the vibrations at Γ by perturbation theory in B3LYP, for the relaxed crystal, in its magnetic order. The force constants come from a coarser k-mesh than usual, on which soft polar vibrations come out too soft."], "values": {"electronic_permittivity": 4.81, "static_permittivity": 24.7, "refractive_index": 2.192, "birefringence": 0.119, "lowest_optical_vibration_at_Γ_in_cm⁻¹": 63, "highest_vibration_at_Γ_without_the_longitudinal_shift_in_cm⁻¹": 874, "highest_vibration_at_Γ_with_the_longitudinal_shift_in_cm⁻¹": 877}, "structure": {"cell": {"a": 14.518, "b": 5.856, "c": 5.117}, "sites": [["Mn", "4c", 0, 0.1755, 0.25], ["Nb", "8d", 0.1623, 0.3202, 0.7599], ["O", "8d", 0.082, 0.1217, 0.9027], ["O", "8d", 0.0997, 0.4, 0.4418], ["O", "8d", 0.2447, 0.369, 0.0888]], "relaxed_in": "B3LYP", "starting_structure": "a measured one from the Crystallography Open Database"}, "notes_on_the_results": {"notes": ["Electronic permittivity ε∞, with the ions held: 4.78 along a, 4.56 along b and 5.08 along c, with a mean of 4.81. Well below the gap and above the vibrations, the mean gives a refractive index of 2.192, and the birefringence is 0.119.", "Born charges in e, as means over directions: Mn +2.91 (principal values +2.61, +2.63 and +3.49), Nb +6.06 (principal values +5.11, +6.01 and +7.06), O1 −2.25 (principal values −4.11, −1.51 and −1.14), O2 −2.57 (principal values −4.20, −2.34 and −1.15), O3 −2.69 (principal values −4.74, −2.38 and −0.96).", "Static permittivity, with the ions free and the cell held: 19.5 along a, 21.9 along b and 32.6 along c, with a mean of 24.7. Of the 19.9 that the ions add to the mean, 6.03 comes from the vibration at 213 cm⁻¹ (kinetic energy 64% O, 21% Mn and 15% Nb), 2.55 from that at 176 cm⁻¹ (61% Mn and 37% O) and 1.92 from that at 208 cm⁻¹ (90% O). The lowest vibration that adds 0.1 or more is at 165 cm⁻¹ (41% Mn, 41% Nb and 17% O), and adds 0.84. The polar vibrations' mean frequency, weighted by what each adds and taken over inverse squares, is 222 cm⁻¹.", "Optical vibrations at Γ, without the longitudinal shift, run from 63 to 874 cm⁻¹, and number 105. The lowest one's kinetic energy is 70% Nb and 29% O, and the highest one's 85% O and 15% Nb. With the field that a long polar wave brings, the highest frequency in any direction is 877 cm⁻¹."]}, "run_times": {"this_calculation": ["Our DFT code, B3LYP DFPT Γ-point phonons with their ground state (36 atoms, 12 k-points, spin-polarised): 2.0 h on 32 vCPUs (Intel Xeon).", "Our DFT code, B3LYP single point (36 atoms, 12 k-points, spin-polarised): 89 s on 16 vCPUs (Intel Xeon).", "Our DFT code, B3LYP DFPT permittivity and Born charges with their ground state (36 atoms, 12 k-points, spin-polarised): 15 min on 32 vCPUs (AMD EPYC).", "Together these used 74 vCPU-hours."]}}